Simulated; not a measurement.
{"formula": "Mg2MoO4", "space_group": "P4_122", "property": "electronic permittivity and Born charges", "method": {"name": "HSE06 perturbation theory, with the ions held, on the structure from r²SCAN+U (U = 2.7 eV on Mo), in its magnetic order", "program": "dft", "known_error": "In our tests of HSE06 on 15 magnetic insulators, beside four in which it gave no value or didn't finish, the electronic permittivity was typically 6% from the measured one, and no crystal's mean error was much over 10%, except in two compounds of Eu, whose values were 20 and 51% too high, but no tested crystal had a moment on a 4d or 5d metal."}, "notes": ["The indices and the reflectance, at normal incidence, hold well below the gap and above the vibrations, and the polarisability is by Clausius and Mossotti's relation. A single permittivity is a mean over directions, and the single index and the reflectance follow from the mean electronic permittivity. The principal indices are listed lowest first, and the birefringence is their spread.", "Tensors have x along a and y in the plane of a and b, and a Born tensor is that of the atom at its site's listed position, with a row for each direction of the field. An element's sites are numbered in the structure's order.", "The structure's stability wasn't tested in HSE06.", "The remaining notes are on the crystal's structure and ground state.", "The gap in r²SCAN+U may be too narrow, but a U on Mo or W can also open a gap in a crystal that is really a metal.", "r²SCAN+U can choose the wrong magnetic order, or give one to a crystal that really has none."], "caution": "The crystal's structure or ground state is in some doubt; see the notes after the results.", "values": {"electronic_permittivity": 3.83, "refractive_index": 1.96, "principal_refractive_indices": [1.945, 1.964, 1.964], "birefringence": 0.018, "reflectance_below_the_gap": 0.105, "electronic_polarisability_Å3_per_formula_unit": 9.14, "electronic_permittivity_tensor": [[3.86, 0, 0], [0, 3.86, 0], [0, 0, 3.78]], "born_charges_e": [{"site": "Mg1", "mean": 1.97, "tensor": [[2.71, 0, -0.75], [0, 1.27, 0], [-0.36, 0, 1.94]]}, {"site": "Mg2", "mean": 2.29, "tensor": [[2.36, -0.07, 0.39], [-0.07, 2.36, -0.39], [-0.1, 0.1, 2.15]]}, {"site": "Mo", "mean": 4.18, "tensor": [[4.78, 0, 0.73], [0, 4.35, 0], [1.19, 0, 3.42]]}, {"site": "O1", "mean": -2.17, "tensor": [[-2.6, -0.81, -0.04], [-0.71, -2.43, -0.12], [0.05, 0.17, -1.47]]}, {"site": "O2", "mean": -2.06, "tensor": [[-2.06, 0.54, 0.11], [0.55, -1.83, 0.16], [-0.24, 0.16, -2.29]]}]}, "structure": {"cell": {"a": 6.028, "c": 8.674}, "sites": [["Mg", "4a", 0, 0.2456, 0], ["Mg", "4c", 0.2453, 0.2453, 0.375], ["Mo", "4b", 0.5, 0.2466, 0], ["O", "8d", 0.0225, 0.2581, 0.7582], ["O", "8d", 0.2546, 0.4842, 0.9939]], "relaxed_in": "r²SCAN+U (U = 2.7 eV on Mo)", "starting_structure": "a calculated one from the Alexandria database"}, "ground_state": {"method": "r²SCAN+U", "program": "dft", "energy_above_hull_meV_per_atom": 30, "magnetic_order": "antiferromagnetic"}, "notes_on_the_results": {"notes": ["The remaining notes are on the crystal's structure and ground state.", "A U works against bonds between atoms of Mo or W, and favours moments in their place: in our tests with r²SCAN, it removed the pairs of MoO₂'s measured structure, and took the real La₂Mo₂O₇ from 9 to 67 meV per atom above the hull. Here such atoms have moments and lie near enough to bond, so those moments, the structure and any gap may be false, and the crystal may seem more stable than it is."]}, "run_times": {"this_property": ["HSE06 single point (56 atoms, 8 k-points, spin-polarised): 9.4 min on 16 vCPUs (AMD EPYC).", "HSE06 DFPT permittivity and Born charges with their ground state (56 atoms, 8 k-points, spin-polarised): 67 min on 32 vCPUs (AMD EPYC).", "Together these used 38 vCPU-hours."]}}